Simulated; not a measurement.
{"subject": "A step of wet etching: the Si–O bond of Si(OH)₃–OSi(NH₂)₃, attacked in water by HF, with 3 further water molecules", "context": "The cluster is a free molecule that stands for one site of silicon oxynitride, with no lattice to hold it. The etchant is met in dilute HF. Clusters and etchants are crossed systematically, so this needn't be a workable etch, and one step's rate isn't a film's etch rate.", "cluster_smiles": "N[Si](N)(N)[O:2][Si:1](O)(O)O", "etchant_smiles": "[FH:3]", "numbered_atoms": "1 is the centre, 2 leaves it, and 3 or an atom like it attacks. Protons on N, O, S and halogens are free to move, so the names are of the starting forms.", "total_charge": 0, "method": {"search": "A learned potential (OrbMol-v2), with a correction for the solvent that we fitted to DFT, searched at random for the complexes, intermediates and saddles, with protons passing directly or by way of the other molecules. It kept only paths on which the named etchant breaks the named bond, though a water may bind the centre too, and which leave the cluster's other bonds whole. So an attack by another of the molecules, on another bond or on a capping group may be faster. Most of that search ran on a quicker network that we taught to copy the potential, which then refined the lowest. All structures are closed shells, so no path by way of radicals, or of the solid's own electrons and holes, was searched.", "structures_and_vibrations": "B3LYP-D4 in PySCF, in a C-PCM continuum of water with SMD's radii (but at least 2 Å for metals), then converged the lowest candidates, followed each saddle downhill to both its ends by relaxations in short steps, and gave the vibrations, by differences of its forces. Its basis is def2-SVP on H to F, and def2-TZVP on heavier atoms without the main groups' f functions, with diffuse functions on N, chalcogens and halogens. Every structure, vibration and energy here is from DFT or beyond. ", "energies": "Final energies are single points by PySCF, in the def2-TZVPD basis with density fitting, in SMD's continuum of water at 25 °C, with SMD18's radii for Br and I and at least 2 Å for each metal. Elements past Kr have def2's scalar-relativistic core potentials, and there is no other relativity, no spin–orbit coupling and no counterpoise correction. The second continuum is C-PCM, with 1.2 times the van der Waals radii (1.32 Å for H, and at least 2.4 Å for metals) and no surface tensions. The values in a vacuum are on the same structures. There most ions with two or more negative charges don't bind their last electrons, which only the basis holds in. CCSD(T) is a composite estimate of its basis limit in a vacuum, with ωB97M-V's solvation energy added: Hartree–Fock in quadruple zeta, MP2's correlation extrapolated from triple and quadruple zeta (both by PySCF), and Psi4's DLPNO-CCSD(T) less its local MP2 in triple zeta, with its normal cut-offs, but for a tight one on pairs and looser ones on triples. The bases are jun-cc-pV(n+d)Z for H, B to F and Al to Cl, cc-pwCVnZ for the d block, and aug-cc-pwCVnZ less its highest diffuse shell for the heavier p block, with core potentials from Cu on. The d block's outer cores and the heavier p block's d shells are correlated, and other cores are frozen. On 14 small reactions of ours, the local approximation was 0.014 eV (0.6% of their mean size) from canonical CCSD(T) on average, and at most 0.04 eV (3%), and bound every complex a little too weakly.", "charges_and_bond_orders": "Charges, Wiberg's bond orders (both in intrinsic atomic orbitals) and frontier levels are ωB97M-V's in SMD. Atoms are numbered by their lines in that point's own structure, and angles are in degrees.", "free_energies": "A free energy adds to each method's energy the zero-point and thermal terms of a rigid rotor and harmonic oscillator, with Grimme's free-rotor entropy for soft modes, at 1 mol/L. Each state is the lowest arrangement that was found for it, with no symmetry number or entropy of conformers, so values are for one bond. Changes of conformer and of hydrogen bonds, the moves of protons away from an intermediate's centre or within the reactants' and products' complexes, and a metal's uptake of water are all taken to be fast.", "barriers_and_rates": "The barrier is the largest rise in free energy along the path, from the separate reactants, their complex, or any intermediate that is reached before that rise's top. B3LYP-D4, with estimated thermal terms, judges which minima off the path are so reached. But where such a minimum seemed deep enough to raise the barrier, and its way in lay within about 30 kJ/mol of that top, ωB97M-V at 25 °C settles it for all methods. Every method's barrier is along the path that is lowest by ωB97M-V, which needn't be its own lowest. Rates are Eyring's, with no tunnelling or recrossing. The continuum is that of pure water at 25 °C at every temperature, which is a rough stand-in for a hot or concentrated bath, and its own entropy is counted in the energy. Bringing molecules together costs a gas's entropy here, so a barrier from the separate reactants probably grows too fast with temperature, by roughly 15 kJ/mol in 100 K, and these rates give no reliable activation energy."}, "known_errors": "These calculations missed their check against measurements, in every method. On 31 measured rates of molecules in water, ωB97M-V's barriers are 13 kJ/mol (17%) off on average, which is over a hundredfold in rate. It orders 49 of 53 clearly different pairs of molecules' rates rightly, but its differences are about as far off as the measured ones are large. Against 19 etch rates of Si, Ge and their compounds, each taken as one site's barrier, it's 27 kJ/mol (30%) off, and orders only 16 of 21 clear pairs rightly, so it doesn't predict selectivities. Its 22 activation energies are 30 kJ/mol (51%) too low on average. No molecule tested an oxidation, fluoride's attack on Si, or any bond of Si or Ge but Si–O, and nothing tested HfO₂, ZrO₂, a low-k film or any III–V compound but AlN. For Si–O bonds, ωB97M-V's barriers are 13 kJ/mol (19%) too high on average for four methylsiloxanes with H₃O⁺ and OH⁻, but 30 (30%) too low against six etch rates of silica. In our own tests, three new searches in place of the one, with an earlier and less thorough way of following them up, moved 102 barriers by 4 kJ/mol (6%) on average, 13 of them by over 10, and by at most 26. Converging and vibrating the structures again in a triple-zeta basis on every atom moved 21 smaller cases' barriers by 1.2 kJ/mol (1.4%) on average, and by at most 4. The forces leave out the grid's response. Adding it, on a finer grid, moved 34 structures' free energies by 0.3 kJ/mol on average (0.4% of a typical barrier), and by at most 3.", "separate_reactants": {"about": "The zero of every level is the cluster alone at 1 mol/L, and the etchant together with its waters at 1 mol/L, each in the continuum.", "cluster": {"centre": "Si6", "centre's_charge": 1.95, "centre's_neighbours": [{"atoms": "Si6–O5", "group": "O(Si), which leaves", "length_ang": 1.632, "bond_order": 0.72, "charge": -1.03, "hydrogen_bonds_accepted": 0}, {"atoms": "Si6–O7", "group": "OH", "length_ang": 1.635, "bond_order": 0.75, "charge": -0.92, "hydrogen_bonds_accepted": 0, "angle_from_the_leaving_atom": 113}, {"atoms": "Si6–O8", "group": "OH", "length_ang": 1.639, "bond_order": 0.76, "charge": -0.94, "hydrogen_bonds_accepted": 0, "angle_from_the_leaving_atom": 107}, {"atoms": "Si6–O9", "group": "OH", "length_ang": 1.636, "bond_order": 0.75, "charge": -0.92, "hydrogen_bonds_accepted": 0, "angle_from_the_leaving_atom": 111}], "highest_filled_eV": -9.578, "lowest_empty_eV": 0.594}, "etchant_with_its_waters": {"molecules": "HF + 3 H₂O", "highest_filled_eV": -11.694}}, "mechanism": "associative: the centre takes a new group, and the bond breaks afterwards", "lowest_path_found": [{"point": "the reactants' complex", "molecules": "Si₂H₁₀N₃O₄⁺ + F⁻ + 3 H₂O", "free_energy_at_25_C_kJ_per_mol": {"ωB97M-V": -15.2, "PBE0-D3(BJ)": -21.2, "r²SCAN-D4": -23.8, "LC-ωPBE-D3(BJ)": -18.4, "ωB97M-V in C-PCM": -13.6}, "energy_without_thermal_terms_by_ωB97M-V_kJ_per_mol": -80.6, "centre": "Si6", "centre's_charge": 1.95, "centre's_neighbours": [{"atoms": "Si6–O5", "group": "O(Si), which leaves", "length_ang": 1.634, "bond_order": 0.69, "charge": -1.02, "hydrogen_bonds_accepted": 0}, {"atoms": "Si6–O7", "group": "OH", "length_ang": 1.628, "bond_order": 0.78, "charge": -0.95, "hydrogen_bonds_accepted": 0, "angle_from_the_leaving_atom": 109}, {"atoms": "Si6–O8", "group": "OH", "length_ang": 1.626, "bond_order": 0.77, "charge": -0.94, "hydrogen_bonds_accepted": 0, "angle_from_the_leaving_atom": 109}, {"atoms": "Si6–O9", "group": "OH", "length_ang": 1.637, "bond_order": 0.74, "charge": -0.92, "hydrogen_bonds_accepted": 0, "angle_from_the_leaving_atom": 112}]}, {"point": "saddle 1", "what": "Between the two ends of its descents, Si6–F10 forms.", "unstable_mode_per_cm": "182i", "that_mode_mostly_changes": ["Si6–F10"], "free_energy_at_25_C_kJ_per_mol": {"ωB97M-V": 18.9, "PBE0-D3(BJ)": 22.3, "r²SCAN-D4": 16.4, "LC-ωPBE-D3(BJ)": 20.3, "ωB97M-V in C-PCM": 19.1}, "energy_without_thermal_terms_by_ωB97M-V_kJ_per_mol": -47.7, "centre": "Si6", "centre's_charge": 1.92, "centre's_neighbours": [{"atoms": "Si6–O5", "group": "O(Si), which leaves", "length_ang": 1.657, "bond_order": 0.64, "charge": -1.02, "hydrogen_bonds_accepted": 0}, {"atoms": "Si6–O7", "group": "OH", "length_ang": 1.662, "bond_order": 0.7, "charge": -0.89, "hydrogen_bonds_accepted": 1, "angle_from_the_leaving_atom": 100}, {"atoms": "Si6–O8", "group": "OH", "length_ang": 1.649, "bond_order": 0.74, "charge": -0.92, "hydrogen_bonds_accepted": 0, "angle_from_the_leaving_atom": 99}, {"atoms": "Si6–O9", "group": "OH", "length_ang": 1.649, "bond_order": 0.73, "charge": -0.89, "hydrogen_bonds_accepted": 1, "angle_from_the_leaving_atom": 99}, {"atoms": "Si6–F10", "group": "F", "length_ang": 2.258, "bond_order": 0.2, "charge": -0.72, "hydrogen_bonds_accepted": 1, "angle_from_the_leaving_atom": 176}]}, {"point": "intermediate 1", "what": "an adduct", "molecules": "Si₂H₁₀N₃O₄F + 3 H₂O", "free_energy_at_25_C_kJ_per_mol": {"ωB97M-V": -8.1, "PBE0-D3(BJ)": -2.2, "r²SCAN-D4": -8.9, "LC-ωPBE-D3(BJ)": -4.6, "ωB97M-V in C-PCM": -8.6}, "energy_without_thermal_terms_by_ωB97M-V_kJ_per_mol": -81.9, "centre": "Si6", "centre's_charge": 1.91, "centre's_neighbours": [{"atoms": "Si6–O5", "group": "O(Si), which leaves", "length_ang": 1.724, "bond_order": 0.55, "charge": -1.03, "hydrogen_bonds_accepted": 0}, {"atoms": "Si6–O7", "group": "OH", "length_ang": 1.697, "bond_order": 0.65, "charge": -0.88, "hydrogen_bonds_accepted": 1, "angle_from_the_leaving_atom": 91}, {"atoms": "Si6–O8", "group": "OH", "length_ang": 1.68, "bond_order": 0.7, "charge": -0.92, "hydrogen_bonds_accepted": 0, "angle_from_the_leaving_atom": 92}, {"atoms": "Si6–O9", "group": "OH", "length_ang": 1.691, "bond_order": 0.66, "charge": -0.89, "hydrogen_bonds_accepted": 1, "angle_from_the_leaving_atom": 90}, {"atoms": "Si6–F10", "group": "F", "length_ang": 1.763, "bond_order": 0.47, "charge": -0.67, "hydrogen_bonds_accepted": 0, "angle_from_the_leaving_atom": 179}]}, {"point": "saddle 2", "what": "Between the two ends of its descents, Si6–O5 breaks.", "unstable_mode_per_cm": "87i", "that_mode_mostly_changes": ["O5–Si6"], "free_energy_at_25_C_kJ_per_mol": {"ωB97M-V": 26.8, "PBE0-D3(BJ)": 28.4, "r²SCAN-D4": 20.8, "LC-ωPBE-D3(BJ)": 31.6, "ωB97M-V in C-PCM": 29.0}, "energy_without_thermal_terms_by_ωB97M-V_kJ_per_mol": -44.5, "centre": "Si6", "centre's_charge": 1.94, "centre's_neighbours": [{"atoms": "Si6–O5", "group": "O(Si), which leaves", "length_ang": 2.386, "bond_order": 0.19, "charge": -1.05, "hydrogen_bonds_accepted": 1}, {"atoms": "Si6–O7", "group": "OH", "length_ang": 1.647, "bond_order": 0.74, "charge": -0.92, "hydrogen_bonds_accepted": 0, "angle_from_the_leaving_atom": 77}, {"atoms": "Si6–O8", "group": "OH", "length_ang": 1.644, "bond_order": 0.73, "charge": -0.91, "hydrogen_bonds_accepted": 1, "angle_from_the_leaving_atom": 87}, {"atoms": "Si6–O9", "group": "OH", "length_ang": 1.634, "bond_order": 0.76, "charge": -0.93, "hydrogen_bonds_accepted": 0, "angle_from_the_leaving_atom": 85}, {"atoms": "Si6–F10", "group": "F", "length_ang": 1.643, "bond_order": 0.56, "charge": -0.62, "hydrogen_bonds_accepted": 0, "angle_from_the_leaving_atom": 174}]}, {"point": "the products' complex", "molecules": "SiH₇N₃O + SiH₃O₃F + 3 H₂O", "free_energy_at_25_C_kJ_per_mol": {"ωB97M-V": 5.6, "PBE0-D3(BJ)": -4.4, "r²SCAN-D4": -9.7, "LC-ωPBE-D3(BJ)": 3.9, "ωB97M-V in C-PCM": 10.3}, "energy_without_thermal_terms_by_ωB97M-V_kJ_per_mol": -59.8, "centre": "Si6", "centre's_charge": 1.98, "centre's_neighbours": [{"atoms": "Si6–O5", "group": "O(Si), which leaves", "length_ang": 4.033, "bond_order": 0, "charge": -1.02, "hydrogen_bonds_accepted": 3}, {"atoms": "Si6–O7", "group": "OH", "length_ang": 1.62, "bond_order": 0.79, "charge": -0.95, "hydrogen_bonds_accepted": 0}, {"atoms": "Si6–O8", "group": "OH", "length_ang": 1.62, "bond_order": 0.79, "charge": -0.95, "hydrogen_bonds_accepted": 0}, {"atoms": "Si6–O9", "group": "OH", "length_ang": 1.63, "bond_order": 0.75, "charge": -0.93, "hydrogen_bonds_accepted": 1}, {"atoms": "Si6–F10", "group": "F", "length_ang": 1.61, "bond_order": 0.62, "charge": -0.59, "hydrogen_bonds_accepted": 0}], "imaginary_modes_counted_as_real_per_cm": ["86i"]}], "barrier": {"at_25_C_kJ_per_mol": {"ωB97M-V": 42.1, "PBE0-D3(BJ)": 49.6, "r²SCAN-D4": 44.5, "LC-ωPBE-D3(BJ)": 49.9, "ωB97M-V in C-PCM": 42.6}, "range_over_the_methods_kJ_per_mol": 7.8, "that_range_as_percent_of_ωB97M-V's_barrier": 19, "by_ωB97M-V_it_runs": "from the reactants' complex to saddle 2", "its_parts_by_ωB97M-V_kJ_per_mol": {"energy_in_a_vacuum": 62.5, "the_continuum": -26.4, "zero_point_energy": 3.6, "thermal_enthalpy": -2.4, "minus_T_times_entropy": 4.8}, "the_same_rise_by_the_structures'_B3LYP-D4_kJ_per_mol": 60.8}, "rates": [{"celsius": 25, "barrier_by_ωB97M-V_kJ_per_mol": 42.1, "log10_of_the_rate_per_second_with_1_mol_per_L_of_etchant": {"ωB97M-V": 5.4, "PBE0-D3(BJ)": 4.1, "r²SCAN-D4": 5.0, "LC-ωPBE-D3(BJ)": 4.0, "ωB97M-V in C-PCM": 5.3}, "log10_of_the_dilute_rate_constant_from_the_separate_reactants_by_ωB97M-V_L_per_mol_s": 8.1}, {"celsius": 80, "barrier_by_ωB97M-V_kJ_per_mol": 42.6, "log10_of_the_rate_per_second_with_1_mol_per_L_of_etchant": {"ωB97M-V": 6.6, "PBE0-D3(BJ)": 5.5, "r²SCAN-D4": 6.2, "LC-ωPBE-D3(BJ)": 5.4, "ωB97M-V in C-PCM": 6.5}}], "net_reaction": {"about": "That bond's reaction with the neutral reagent, between separate molecules in the continuum with no explicit water, each at 1 mol/L but for water, which is pure. Against eight measured equilibria, ωB97M-V's net reactions are 28 kJ/mol (109%) too favourable for the four in which HF replaces a borate's OH, and 6 (47%) off on average for the rest. Against the NBS tables (Wagman et al., J. Phys. Chem. Ref. Data 11, Suppl. 2, 1982), ωB97M-V in SMD hydrates a lone HF 14 kJ/mol (43%) too weakly, and a water 4 kJ/mol (16%) too strongly, which by itself makes the side with HF too high.", "smiles": "F + N[Si](N)(N)O[Si](O)(O)O >> N[Si](N)(N)O + O[Si](O)(O)F", "free_energy_at_25_C_kJ_per_mol": {"ωB97M-V": -28.2, "PBE0-D3(BJ)": -23.2, "r²SCAN-D4": -28.6, "LC-ωPBE-D3(BJ)": -23.5, "CCSD(T)": -28.8, "ωB97M-V in C-PCM": -26.4}, "energy_without_thermal_terms_by_ωB97M-V_kJ_per_mol": -11.2}, "other_saddles_or_held_points": {"about": "These are the structures' own B3LYP-D4 energies, with no thermal terms, above the reactants' complex. None is on the paths above.", "list": [{"between": ["the products' complex", "an adduct"], "is_a_saddle": true, "energy_kJ_per_mol": 74.3, "changing_bonds_ang": ["O–Si 2.24"]}, {"between": ["intermediate 1", "an adduct"], "is_a_saddle": true, "energy_kJ_per_mol": 86.8, "changing_bonds_ang": ["O–H 1.27", "O–H 1.16"]}]}, "starts_in_the_search": 10442, "series": ["Si(OH)₃ bound to another Si through O, in which what changes is the group that leaves", "Si(OH)₃–OSi(NH₂)₃ with each etchant"], "structures_ang": {"the separate cluster": ["N -0.229 -0.606 -2.475", "Si -0.112 0.302 -1.038", "N 0.829 1.681 -1.358", "N -1.522 0.916 -0.222", "O 0.503 -0.795 0.056", "Si 0.556 -0.918 1.683", "O 2.072 -0.787 2.280", "O -0.428 0.244 2.290", "O 0.147 -2.424 2.173", "H -0.582 -0.177 -3.327", "H -0.462 -1.596 -2.439", "H 1.677 1.617 -1.917", "H 0.871 2.460 -0.706", "H -1.877 1.817 -0.541", "H -2.312 0.276 -0.131", "H 2.533 0.060 2.184", "H -0.942 0.701 1.571", "H -0.721 -2.770 1.918"], "the reactants' complex": ["N 3.073 0.103 -1.063", "Si 1.537 0.545 -0.527", "N 1.477 2.195 -0.195", "N 0.435 0.045 -1.890", "O 0.871 -0.286 0.697", "Si 0.117 -0.464 2.136", "O -0.475 0.974 2.619", "O -0.989 -1.647 2.000", "O 1.140 -1.010 3.292", "F -2.017 0.768 -1.185", "O -0.208 -2.750 -1.712", "O -2.310 -1.619 -0.327", "O -1.675 2.431 0.746", "H 3.908 0.399 -0.561", "H 3.234 -0.764 -1.573", "H 0.688 2.604 0.303", "H 1.946 2.874 -0.790", "H 0.348 -0.993 -1.960", "H 0.727 0.402 -2.806", "H -0.948 1.542 1.945", "H -1.532 -1.671 1.166", "H -1.858 1.805 -0.017", "H -2.541 2.767 1.022", "H 0.354 -3.204 -1.067", "H -1.005 -2.471 -1.202", "H -2.285 -0.672 -0.666", "H -3.234 -1.908 -0.367", "H -0.550 0.390 -1.698", "H 1.771 -0.386 3.680"], "saddle 1": ["N -3.182 0.641 0.567", "Si -1.671 1.321 0.235", "N -0.802 1.127 1.842", "N -1.844 2.932 -0.222", "O -0.653 0.605 -0.783", "Si 0.266 -0.650 -1.355", "O -0.424 -1.909 -0.517", "O -0.074 -0.508 -2.962", "O 1.746 -0.143 -0.835", "F 1.395 -2.421 -2.185", "O -0.903 -1.698 2.187", "O 3.789 -1.873 -1.549", "O 1.938 1.621 1.245", "H -3.961 0.767 -0.076", "H -3.277 -0.220 1.102", "H -0.807 0.124 2.140", "H -1.220 1.678 2.600", "H -1.130 3.428 -0.749", "H -2.507 3.560 0.225", "H -0.004 -2.747 -0.778", "H 0.383 -1.203 -3.463", "H 2.540 -0.695 -1.020", "H 0.202 1.404 1.752", "H -0.163 -2.079 2.684", "H -0.697 -1.879 1.239", "H 4.092 -2.430 -0.816", "H 2.924 -2.273 -1.852", "H 1.935 1.018 0.461", "H 2.110 2.503 0.884"], "intermediate 1": ["N -2.758 -0.286 0.032", "Si -1.457 0.790 -0.014", "N -0.695 1.009 1.651", "N -2.035 2.353 -0.332", "O -0.219 0.204 -0.838", "Si 0.311 -1.103 -1.829", "O -0.140 -2.227 -0.641", "O -0.762 -0.685 -3.052", "O 1.883 -0.479 -1.802", "F 0.891 -2.443 -2.818", "O 0.661 -1.514 1.851", "O 2.751 0.051 0.772", "O 1.692 2.516 1.257", "H -3.655 -0.047 0.447", "H -2.619 -1.290 -0.046", "H -0.290 0.107 1.970", "H -1.353 1.336 2.367", "H -2.673 2.508 -1.110", "H -1.453 3.172 -0.172", "H 0.046 -3.143 -0.894", "H -0.710 -1.278 -3.815", "H 2.514 -1.025 -2.293", "H 0.106 1.680 1.619", "H 0.356 -1.891 0.987", "H 0.683 -2.251 2.478", "H 2.128 -0.520 1.272", "H 2.499 -0.108 -0.169", "H 2.166 1.658 1.095", "H 2.131 2.909 2.026"], "saddle 2": ["N -0.047 2.533 0.307", "Si 0.885 1.087 0.470", "N -0.071 0.242 1.826", "N 2.477 1.351 0.992", "O 0.768 0.138 -0.789", "Si -1.245 -0.271 -2.002", "O -0.122 -0.133 -3.198", "O -1.828 1.100 -1.307", "O -1.327 -1.637 -1.109", "F -2.534 -0.588 -2.972", "O 0.393 -2.466 0.943", "O 2.383 -1.940 -0.847", "O -2.904 0.567 1.260", "H 0.379 3.305 -0.207", "H -0.530 2.908 1.124", "H -1.103 0.338 1.708", "H 0.162 0.572 2.769", "H 3.190 0.629 0.912", "H 2.702 2.026 1.719", "H 0.741 0.083 -2.805", "H -1.214 1.706 -0.806", "H -0.677 -1.819 -0.395", "H -3.383 -0.275 1.297", "H 1.204 -2.492 0.377", "H 0.241 -3.373 1.247", "H 2.268 -2.412 -1.686", "H 0.128 -0.776 1.787", "H -2.737 0.720 0.305", "H 1.801 -1.123 -0.918"], "the products' complex": ["N 2.126 0.029 -0.088", "Si 0.829 1.105 -0.500", "N 0.419 1.751 1.208", "N 1.357 2.419 -1.434", "O -0.481 0.396 -1.022", "Si -0.059 -1.974 2.214", "O -0.748 -2.988 1.155", "O 1.515 -1.679 1.967", "O -0.886 -0.579 2.370", "F -0.114 -2.742 3.628", "O -1.734 1.234 -3.245", "O -2.621 0.066 0.511", "O -0.641 -2.222 -1.371", "H 2.387 -0.616 -0.838", "H 2.986 0.475 0.242", "H 0.007 1.004 1.801", "H -0.268 2.514 1.171", "H 0.700 3.088 -1.830", "H 2.280 2.829 -1.311", "H -0.705 -2.748 0.181", "H 1.760 -1.053 1.215", "H -1.655 -0.408 1.744", "H 1.237 2.123 1.707", "H -1.064 1.259 -3.944", "H -1.241 0.930 -2.435", "H -3.139 -0.666 0.144", "H -1.866 0.207 -0.132", "H -0.540 -1.227 -1.290", "H 0.161 -2.528 -1.820"]}, "run_times": ["search by a learned potential (OrbMol-v2) plus a model of solvation (29 atoms): 1,042 s on 32 vCPUs (AMD EPYC).", "convergence of saddles, with the descents to their ends, by B3LYP-D4 in C-PCM water, in PySCF, 4 runs (29 atoms): 621 to 773 s each on 8 vCPUs (AMD EPYC, Intel Xeon).", "relaxation of the lowest candidates by B3LYP-D4 in C-PCM water, in PySCF, 5 runs (18 to 29 atoms): 169 to 660 s each on 8 vCPUs (AMD EPYC, Intel Xeon).", "vibrations by B3LYP-D4 in C-PCM water, in PySCF, 5 runs (29 atoms): 492 to 791 s each on 32 vCPUs (AMD EPYC).", "def2-TZVPD single points in PySCF, in four functionals in SMD water, and in ωB97M-V also in C-PCM and a vacuum, 7 runs (29 atoms): 471 to 710 s each on 8 vCPUs (AMD EPYC).", "search by a learned potential (OrbMol-v2) plus a model of solvation, 3 runs (11 to 18 atoms): 99 to 238 s each on 16 vCPUs (AMD EPYC).", "vibrations by B3LYP-D4 in C-PCM water, in PySCF (18 atoms): 260 s on 16 vCPUs (Intel Xeon).", "relaxation of the lowest candidates by B3LYP-D4 in C-PCM water, in PySCF, 4 runs (2 to 12 atoms): 12 to 146 s each on 4 vCPUs (AMD EPYC).", "vibrations by B3LYP-D4 in C-PCM water, in PySCF, 4 runs (2 to 12 atoms): 7 to 191 s each on 4 vCPUs (AMD EPYC).", "search by a learned potential (OrbMol-v2) plus a model of solvation, 2 runs (2 to 8 atoms): 11 to 142 s each on 4 vCPUs (AMD EPYC).", "def2-TZVPD single points in PySCF, in four functionals in SMD water, and in ωB97M-V also in C-PCM and a vacuum, 5 runs (2 to 18 atoms): 11 to 283 s each on 4 vCPUs (AMD EPYC)."]}